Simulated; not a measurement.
{"material": "Be on GaN(0001)", "family": "contacts to nitride semiconductors", "design": {"semiconductor": "GaN", "face": "(0001)", "contact": "Be"}, "name": "Be on GaN(0001)", "semiconductor": "GaN", "semiconductor_face": "(0001)", "contact": "Be", "contact_structure": "hcp", "contact_space_group": "P6_3/mmc", "spin": "none, so any magnetic order is left out", "terminating_element": null, "segregated_element": null, "method": "Periodic cells of alternating semiconductor and contact, each with two interfaces and its own orientation of the contact, which takes the strain. The learned potential PET-MAD chose each cell's endings and arrangement. Our DFT code then relaxed all but the semiconductor's middle in r²SCAN (PAW, 480 eV). A barrier joins r²SCAN's Fermi level to the bulk's HSE06 band edges through the electrostatic potential in that middle, with spin–orbit coupling in the valence edge. It is the named face's, and the interface energy is the mean of that face's and the opposite one's. The interface energy is against the bulk semiconductor and the strained contact, whose strain energy is the learned potential's, at the chemical potentials given, which are in the middle of any range that is left free, and against the pure element for any added atoms. That with no reservoir has each cell at the potentials that favour it least, of those that the two crystals allow. A relaxation has settled once its forces are under 0.12 eV/Å and the next step promises under 0.03 eV, or once they are under 0.35 eV/Å and two steps have gained under 0.03 eV.", "check_against_measurements": {"summary": "This method failed its comparison with measurements on such contacts. Against published electron barriers of 13 contacts on GaN and AlN, it was 1.16 eV off (root mean square), though studies of n-type and p-type layers differ by more than that among themselves. Within one study, the difference between two contacts was 1.00 eV off, which is worse than the 0.42 eV of predicting none. AlGaN₂, BN, most compounds and interface energies are unchecked. That comparison came before the search was made to favour stoichiometric faces, and a rerun of most of its cases was still worse than predicting none. The calculated gaps of GaN and AlN are 3.15 and 5.61 eV, against a measured 3.43 (Liu et al., MRS Proceedings) and 6.02 (Physical Review B 82, 075208, 2010). So these values are this method's, and aren't known to be a real contact's.", "properties": {}}, "notes": ["on this polar face the barrier is rough, as the potential's slope in the semiconductor's middle is followed in a straight line to the face", "every interface is clean and at 0 K; the search lets the outer 3 to 4 Å of each crystal mix, which for a reactive metal can take up most or all of the contact, as that may be only 11 Å thick", "the search is short and can miss the lowest arrangement, and the barriers have no image lowering or band bending", "the k-mesh is shifted to leave out the zone's centre, so states at a band's very edge aren't sampled; a negative barrier means that the Fermi level lies in the band, and its size is rough", "VASP supplied the band edges' small steps from the k-mesh to the true extrema, and the spin–orbit shift", "in choosing the cells, any more or less N than a stoichiometric face has was priced at whichever end of the semiconductor's range of chemical potentials favours it least", "the search could add or remove outer atoms, so the element that meets the contact needn't be the one that usually ends this face"], "caution": "Some of these results are doubtful; see the notes after them.", "electron_barrier_eV": 1.16, "hole_barrier_eV": 2.0, "hse06_band_gap_eV": 3.15, "interface_energy_J_per_m2": 0.31, "interface_energy_with_no_reservoir_J_per_m2": 1.11, "values_are": "means over the cells", "cells_without_a_result": 0, "barrier_standard_error_eV": 0.59, "barrier_standard_error_is": "from these cells' scatter", "chemical_potentials_against_the_elements_eV": {"Ga": -0.65, "N": -0.65, "Be": 0.0}, "cells": [{"contact_face": "(10-10)", "contact_strains_percent": [-0.2, -4.3], "area_angstrom2": 61.6, "formula": "Be102Ga56N66", "electron_barrier_eV": 0.57, "hole_barrier_eV": 2.58, "interface_energy_J_per_m2": 0.18, "rough_electron_barrier_at_the_opposite_face_eV": 1.11, "depth_of_the_deepest_atom_whose_bonding_differs_from_the_bulks_angstrom": 5.5, "k_mesh": [6, 2, 1], "largest_force_eV_per_angstrom": 0.198, "relaxation_settled": true, "thickest_mixed_layer_angstrom": 2.4, "contact_atoms": 102, "contact_atoms_over_3.6_angstrom_from_the_semiconductors": 54, "structure_from_the_learned_potential": {"lattice_angstrom": [[0.0, 5.523, 0.0], [-11.159, -2.761, 0.0], [-2.968, 0.844, 35.924]], "species": ["Be", "Be", "Be", "Be", "Be", "Be", "Be", "Be", "Be", "Be", "Be", "Be", "Be", "Be", "Be", "Be", "Be", "Be", "Be", "Be", "Be", "Be", "Be", "N", "N", "Be", "Be", "Be", "Be", "Be", "Be", "Be", "N", "N", "N", "N", "N", "N", "N", "Ga", "Ga", "Ga", "Ga", "Ga", "Ga", "Ga", "N", "N", "N", "N", "N", "N", "N", "Ga", "Ga", "Ga", "Ga", "Ga", "Ga", "Ga", "N", "N", "N", "N", "N", "N", "N", "Ga", "Ga", "Ga", "Ga", "Ga", "Ga", "Ga", "N", "N", "N", "N", "N", "N", "N", "Ga", "Ga", "Ga", "Ga", "Ga", "Ga", "Ga", "N", "N", "N", "N", "N", "N", "N", "Ga", "Ga", "Ga", "Ga", "Ga", "Ga", "Ga", "N", "N", "N", "N", "N", "N", "N", "Ga", "Ga", "Ga", "Ga", "Ga", "Ga", "Ga", "N", "N", "N", "N", "N", "N", "N", "Ga", "Ga", "Ga", "Ga", "Ga", "Ga", "Ga", "Ga", "Ga", "Ga", "Ga", "N", "N", "N", "N", "N", "Ga", "N", "Ga", "N", "Ga", "Be", "Be", "Be", "Be", "Be", "N", "N", "Be", "N", "N", "N", "N", "Be", "N", "Be", "Be", "Be", "Be", "Be", "Be", "Be", "Be", "Be", "N", "Be", "Be", "Be", "Be", "Be", "Be", "Be", "Be", "Be", "Be", "Be", "Be", "Be", "Be", "Be", "Be", "Be", "Be", "Be", "Be", "Be", "Be", "Be", "Be", "Be", "Be", "Be", "Be", "Be", "Be", "Be", "Be", "Be", "Be", "Be", "Be", "Be", "Be", "Be", "Be", "Be", "Be", "Be", "Be", "Be", "Be", "Be", "Be", "Be", "Be", "Be", "Be", "Be", "Be", "Be", "Be"], "cartesian_positions_angstrom": [[-6.557, 1.193, -15.788], [-3.79, -0.847, -15.733], [-2.327, 0.81, -15.728], [-10.717, 1.496, -15.728], [-7.918, -0.54, -15.72], [-9.332, -2.273, -15.699], [-5.178, 2.923, -15.652], [-0.945, 2.541, -15.639], [-5.33, 0.151, -14.496], [-9.329, 0.397, -14.476], [-0.84, -0.171, -14.475], [-7.902, 2.137, -14.444], [-2.268, 3.701, -14.287], [-3.889, 1.804, -14.289], [-6.632, -1.554, -14.293], [-10.679, -1.28, -14.241], [-3.063, -0.008, -13.852], [-9.882, 2.272, -13.822], [-4.582, 3.911, -13.774], [-8.665, -1.456, -13.791], [-5.924, 2.029, -13.76], [-1.606, 1.621, -13.742], [-0.206, 3.464, -13.738], [-3.203, 4.102, -12.812], [-3.013, 1.442, -12.808], [-6.384, 0.05, -12.506], [-9.643, 0.137, -12.408], [-7.794, 2.62, -12.396], [-0.091, 5.463, -12.341], [-4.217, 2.576, -12.197], [-2.069, 2.954, -12.168], [-3.145, 0.018, -11.902], [-6.354, -0.031, -10.861], [-9.578, 0.017, -10.798], [-7.932, 2.732, -10.791], [-0.049, 0.028, -10.742], [-4.721, 2.725, -10.658], [-1.629, 2.81, -10.615], [-3.192, 0.017, -10.368], [-7.969, -0.927, -10.183], [-9.561, 1.861, -10.138], [-6.339, 1.803, -10.127], [-0.018, 1.875, -10.109], [-4.822, -0.965, -10.017], [-1.564, 4.607, -9.92], [-3.17, 1.866, -9.857], [-7.971, -0.919, -8.207], [-9.562, 1.851, -8.179], [-6.375, 1.824, -8.159], [-11.151, -0.915, -8.143], [-4.817, -0.935, -8.075], [-1.565, 4.604, -8.009], [-3.182, 1.859, -7.962], [-7.965, 2.767, -7.52], [-9.553, 0.008, -7.513], [-6.403, -0.001, -7.472], [-11.126, -2.742, -7.451], [-3.202, -0.017, -7.428], [-4.814, 2.757, -7.422], [-1.559, 2.76, -7.4], [-9.557, 0.005, -5.549], [-6.389, 0.002, -5.522], [-7.971, 2.766, -5.554], [-3.194, -0.01, -5.485], [-4.797, 2.758, -5.486], [0.017, 0.008, -5.507], [-1.579, 2.758, -5.471], [0.019, 1.845, -4.862], [-7.975, -0.923, -4.879], [-9.554, 1.84, -4.879], [-4.793, -0.92, -4.863], [-6.39, 1.84, -4.869], [-1.586, 4.608, -4.864], [-3.19, 1.838, -4.865], [0.0, 1.841, -2.917], [-7.971, -0.92, -2.917], [-9.565, 1.841, -2.917], [-4.783, -0.92, -2.917], [-6.377, 1.841, -2.917], [-1.594, 4.602, -2.917], [-3.188, 1.841, -2.917], [-9.565, 0.0, -2.277], [-6.377, 0.0, -2.277], [-7.971, 2.761, -2.277], [-3.188, 0.0, -2.277], [-4.783, 2.761, -2.277], [0.0, 0.0, -2.277], [-1.594, 2.761, -2.277], [-9.565, 0.0, -0.32], [-6.377, 0.0, -0.32], [-7.971, 2.761, -0.32], [-3.188, 0.0, -0.32], [-4.783, 2.761, -0.32], [0.0, 0.0, -0.32], [-1.594, 2.761, -0.32], [0.0, 1.841, 0.32], [-7.971, -0.92, 0.32], [-9.565, 1.841, 0.32], [-4.783, -0.92, 0.32], [-6.377, 1.841, 0.32], [-1.594, 4.602, 0.32], [-3.188, 1.841, 0.32], [0.0, 1.841, 2.277], [-7.971, -0.92, 2.277], [-9.565, 1.841, 2.277], [-4.783, -0.92, 2.277], [-6.377, 1.841, 2.277], [-1.594, 4.602, 2.277], [-3.188, 1.841, 2.277], [-9.565, 0.0, 2.917], [-6.377, 0.0, 2.917], [-7.971, 2.761, 2.917], [-3.188, 0.0, 2.917], [-4.783, 2.761, 2.917], [0.0, 0.0, 2.917], [-1.594, 2.761, 2.917], [-9.577, -0.028, 4.999], [-6.426, 0.03, 4.939], [-8.004, 2.775, 4.943], [-3.159, 0.031, 4.828], [-4.736, 2.8, 4.778], [-0.017, -0.028, 4.946], [-1.601, 2.741, 4.938], [-0.024, 1.807, 5.557], [-7.956, -0.935, 5.651], [-9.571, 1.826, 5.578], [-4.801, -0.897, 5.519], [-6.338, 1.922, 5.519], [-1.642, 4.588, 5.499], [-3.234, 1.839, 5.364], [-9.738, -0.08, 8.192], [-0.301, -0.171, 8.07], [-5.386, 2.726, 7.626], [-3.826, -0.288, 7.629], [-1.908, 4.501, 7.492], [-8.114, -1.039, 7.842], [-11.392, -1.017, 7.63], [-3.6, 1.704, 7.84], [-9.761, 1.767, 7.611], [-1.928, 2.673, 8.018], [-6.662, 1.727, 8.68], [-8.288, 2.658, 8.549], [-5.079, -1.218, 8.794], [-6.673, -0.19, 8.892], [-0.399, 1.766, 9.745], [-10.21, 1.555, 10.315], [-3.521, 1.794, 9.631], [-4.376, 3.986, 10.198], [-6.05, 1.825, 10.158], [-1.957, 2.125, 10.033], [-11.469, -2.74, 10.102], [-1.993, 0.389, 10.368], [-10.213, -0.113, 10.195], [-8.799, 2.452, 10.577], [-3.428, -0.284, 10.754], [-4.637, 2.37, 10.737], [-9.776, -1.684, 10.731], [-6.53, 0.404, 10.907], [-7.875, 1.272, 11.3], [-4.734, 0.626, 11.336], [-1.97, 2.864, 11.496], [-11.535, -2.826, 11.822], [-10.664, -0.021, 12.019], [-8.986, 2.743, 12.359], [-2.821, -0.548, 12.305], [-6.768, -0.263, 12.381], [-4.434, 2.634, 12.366], [-10.301, -1.667, 12.304], [-1.081, 3.991, 13.269], [-8.142, 1.007, 13.557], [-6.728, 2.769, 13.527], [-2.58, 2.355, 13.547], [-5.284, -1.11, 13.658], [-3.974, 0.685, 13.677], [-9.47, -0.84, 13.632], [-10.814, -2.419, 13.75], [-1.835, 0.415, 14.157], [-6.044, 0.814, 14.28], [-10.207, 1.124, 14.2], [-0.489, 2.203, 14.365], [-7.391, -0.899, 14.331], [-3.248, 4.286, 14.329], [-4.66, 2.54, 14.421], [-8.76, 2.844, 14.489], [-1.848, 3.241, 15.575], [-3.203, 1.507, 15.574], [-0.444, 4.928, 15.556], [-7.382, 1.846, 15.632], [-4.646, -0.212, 15.606], [-8.79, 0.16, 15.585], [-6.04, 3.58, 15.644], [-10.191, -1.584, 15.609], [-3.931, 3.412, 16.295], [-5.32, 1.685, 16.312], [-2.529, -0.395, 16.263], [-9.515, 2.023, 16.294], [-6.717, -0.04, 16.321], [-10.915, 0.294, 16.274], [-8.112, -1.771, 16.332], [-1.134, 1.332, 16.268], [-2.546, 2.353, 17.574], [-3.93, 0.635, 17.576], [-1.147, 4.085, 17.561], [-8.111, 1.001, 17.6], [-5.326, -1.073, 17.608], [-9.509, -0.718, 17.584], [-6.71, 2.722, 17.618], [-10.909, -2.464, 17.566], [-4.626, 2.556, 18.293], [-6.02, 0.826, 18.283], [-3.235, 4.262, 18.26], [-10.22, 1.163, 18.226], [-7.417, -0.905, 18.284], [-0.446, 2.192, 18.247], [-8.812, 2.907, 18.27], [-1.831, 0.461, 18.245], [-3.224, 1.486, 19.518], [-4.631, -0.232, 19.57], [-1.835, 3.212, 19.533], [-8.836, 0.139, 19.533], [-6.028, 3.586, 19.683], [-10.222, -1.6, 19.566], [-7.426, 1.872, 19.585], [-0.449, 4.938, 19.556]]}, "structure_relaxed_in_r2scan": {"lattice_angstrom": [[0.0, 5.523, 0.0], [-11.159, -2.761, 0.0], [-3.119, 0.965, 36.029]], "species": ["Be", "Be", "Be", "Be", "Be", "Be", "Be", "Be", "Be", "Be", "Be", "Be", "Be", "Be", "Be", "Be", "Be", "Be", "Be", "Be", "Be", "Be", "Be", "N", "N", "Be", "Be", "Be", "Be", "Be", "Be", "Be", "N", "N", "N", "N", "N", "N", "N", "Ga", "Ga", "Ga", "Ga", "Ga", "Ga", "Ga", "N", "N", "N", "N", "N", "N", "N", "Ga", "Ga", "Ga", "Ga", "Ga", "Ga", "Ga", "N", "N", "N", "N", "N", "N", "N", "Ga", "Ga", "Ga", "Ga", "Ga", "Ga", "Ga", "N", "N", "N", "N", "N", "N", "N", "Ga", "Ga", "Ga", "Ga", "Ga", "Ga", "Ga", "N", "N", "N", "N", "N", "N", "N", "Ga", "Ga", "Ga", "Ga", "Ga", "Ga", "Ga", "N", "N", "N", "N", "N", "N", "N", "Ga", "Ga", "Ga", "Ga", "Ga", "Ga", "Ga", "N", "N", "N", "N", "N", "N", "N", "Ga", "Ga", "Ga", "Ga", "Ga", "Ga", "Ga", "Ga", "Ga", "Ga", "Ga", "N", "N", "N", "N", "N", "Ga", "N", "Ga", "N", "Ga", "Be", "Be", "Be", "Be", "Be", "N", "N", "Be", "N", "N", "N", "N", "Be", "N", "Be", "Be", "Be", "Be", "Be", "Be", "Be", "Be", "Be", "N", "Be", "Be", "Be", "Be", "Be", "Be", "Be", "Be", "Be", "Be", "Be", "Be", "Be", "Be", "Be", "Be", "Be", "Be", "Be", "Be", "Be", "Be", "Be", "Be", "Be", "Be", "Be", "Be", "Be", "Be", "Be", "Be", "Be", "Be", "Be", "Be", "Be", "Be", "Be", "Be", "Be", "Be", "Be", "Be", "Be", "Be", "Be", "Be", "Be", "Be", "Be", "Be", "Be", "Be", "Be", "Be"], "cartesian_positions_angstrom": [[-6.584, 1.164, -15.78], [-3.829, -0.877, -15.734], [-2.376, 0.771, -15.75], [-10.77, 1.455, -15.73], [-7.969, -0.577, -15.738], [-9.386, -2.306, -15.698], [-5.219, 2.893, -15.663], [-0.983, 2.488, -15.641], [-5.33, 0.145, -14.491], [-9.366, 0.341, -14.476], [-0.901, -0.192, -14.47], [-7.927, 2.078, -14.404], [-2.302, 3.7, -14.27], [-3.913, 1.778, -14.277], [-6.679, -1.547, -14.276], [-10.72, -1.325, -14.183], [-3.103, -0.03, -13.828], [-9.897, 2.214, -13.825], [-4.626, 3.898, -13.77], [-8.72, -1.52, -13.802], [-5.93, 2.026, -13.74], [-1.651, 1.602, -13.755], [-0.259, 3.452, -13.731], [-3.255, 4.078, -12.794], [-3.036, 1.422, -12.799], [-6.366, 0.165, -12.51], [-9.694, 0.124, -12.428], [-7.72, 2.644, -12.402], [-0.096, 5.423, -12.355], [-4.281, 2.583, -12.198], [-2.12, 2.904, -12.165], [-3.175, 0.003, -11.896], [-6.353, -0.018, -10.863], [-9.585, 0.015, -10.814], [-7.93, 2.737, -10.794], [-0.06, 0.015, -10.754], [-4.727, 2.722, -10.632], [-1.646, 2.794, -10.612], [-3.198, 0.008, -10.358], [-7.97, -0.922, -10.197], [-9.563, 1.861, -10.154], [-6.346, 1.806, -10.112], [-0.025, 1.866, -10.122], [-4.83, -0.968, -10.015], [-1.573, 4.592, -9.93], [-3.178, 1.856, -9.854], [-7.974, -0.918, -8.2], [-9.565, 1.85, -8.177], [-6.379, 1.824, -8.136], [-11.155, -0.917, -8.14], [-4.82, -0.936, -8.061], [-1.571, 4.601, -8.007], [-3.185, 1.854, -7.948], [-7.971, 2.767, -7.524], [-9.556, 0.006, -7.522], [-6.408, -0.003, -7.471], [-11.129, -2.745, -7.461], [-3.204, -0.02, -7.43], [-4.816, 2.755, -7.421], [-1.561, 2.756, -7.406], [-9.56, 0.005, -5.547], [-6.391, 0.001, -5.514], [-7.974, 2.767, -5.548], [-3.195, -0.012, -5.48], [-4.798, 2.758, -5.478], [0.014, 0.007, -5.506], [-1.58, 2.757, -5.468], [0.018, 1.843, -4.867], [-7.978, -0.923, -4.882], [-9.556, 1.84, -4.883], [-4.796, -0.92, -4.865], [-6.393, 1.84, -4.872], [-1.586, 4.606, -4.867], [-3.191, 1.837, -4.868], [0.0, 1.841, -2.917], [-7.971, -0.92, -2.917], [-9.565, 1.841, -2.917], [-4.783, -0.92, -2.917], [-6.377, 1.841, -2.917], [-1.594, 4.602, -2.917], [-3.188, 1.841, -2.917], [-9.565, 0.0, -2.277], [-6.377, 0.0, -2.277], [-7.971, 2.761, -2.277], [-3.188, 0.0, -2.277], [-4.783, 2.761, -2.277], [0.0, 0.0, -2.277], [-1.594, 2.761, -2.277], [-9.565, 0.0, -0.32], [-6.377, 0.0, -0.32], [-7.971, 2.761, -0.32], [-3.188, 0.0, -0.32], [-4.783, 2.761, -0.32], [0.0, 0.0, -0.32], [-1.594, 2.761, -0.32], [0.0, 1.841, 0.32], [-7.971, -0.92, 0.32], [-9.565, 1.841, 0.32], [-4.783, -0.92, 0.32], [-6.377, 1.841, 0.32], [-1.594, 4.602, 0.32], [-3.188, 1.841, 0.32], [0.0, 1.841, 2.277], [-7.971, -0.92, 2.277], [-9.565, 1.841, 2.277], [-4.783, -0.92, 2.277], [-6.377, 1.841, 2.277], [-1.594, 4.602, 2.277], [-3.188, 1.841, 2.277], [-9.565, 0.0, 2.917], [-6.377, 0.0, 2.917], [-7.971, 2.761, 2.917], [-3.188, 0.0, 2.917], [-4.783, 2.761, 2.917], [0.0, 0.0, 2.917], [-1.594, 2.761, 2.917], [-9.586, -0.043, 4.961], [-6.418, 0.03, 4.912], [-7.996, 2.75, 4.923], [-3.134, 0.034, 4.812], [-4.734, 2.846, 4.785], [-0.027, -0.053, 4.907], [-1.59, 2.756, 4.883], [-0.042, 1.776, 5.549], [-7.965, -0.957, 5.649], [-9.583, 1.81, 5.594], [-4.782, -0.842, 5.563], [-6.318, 1.92, 5.583], [-1.641, 4.571, 5.554], [-3.215, 1.859, 5.227], [-9.84, -0.164, 8.161], [-0.35, -0.187, 8.159], [-5.38, 2.57, 7.732], [-3.838, -0.293, 7.702], [-1.939, 4.41, 7.526], [-8.162, -1.087, 7.747], [-11.465, -1.094, 7.494], [-3.628, 1.636, 8.173], [-9.817, 1.723, 7.589], [-1.904, 2.572, 8.182], [-6.744, 1.684, 8.77], [-8.375, 2.618, 8.567], [-5.16, -1.27, 8.802], [-6.74, -0.218, 8.796], [-0.339, 1.614, 10.349], [-10.274, 1.406, 10.47], [-3.552, 1.77, 9.883], [-4.523, 3.999, 10.261], [-6.155, 1.811, 10.24], [-1.937, 2.078, 10.295], [-11.669, -2.911, 10.13], [-2.089, 0.308, 10.429], [-10.099, -0.236, 10.04], [-8.853, 2.497, 10.62], [-3.593, -0.238, 10.857], [-4.76, 2.408, 10.876], [-9.484, -1.483, 10.9], [-6.599, 0.453, 11.063], [-7.957, 1.33, 11.378], [-4.888, 0.688, 11.436], [-1.966, 2.889, 11.697], [-11.683, -3.374, 11.734], [-10.828, 0.286, 12.446], [-9.564, 2.439, 12.302], [-3.054, -0.555, 12.388], [-6.87, -0.108, 12.532], [-4.552, 2.718, 12.484], [-10.428, -1.498, 12.301], [-1.365, 4.096, 13.536], [-8.349, 1.088, 13.66], [-6.902, 2.846, 13.74], [-2.77, 2.421, 13.75], [-5.488, -1.037, 13.812], [-4.168, 0.752, 13.803], [-9.633, -0.769, 13.703], [-11.092, -2.28, 13.687], [-2.062, 0.506, 14.303], [-6.234, 0.887, 14.432], [-10.402, 1.23, 14.357], [-0.666, 2.326, 14.462], [-7.58, -0.817, 14.432], [-3.456, 4.342, 14.414], [-4.871, 2.613, 14.539], [-8.966, 2.935, 14.518], [-2.063, 3.326, 15.695], [-3.422, 1.582, 15.733], [-0.653, 5.029, 15.671], [-7.6, 1.933, 15.737], [-4.837, -0.136, 15.743], [-8.984, 0.23, 15.709], [-6.234, 3.675, 15.795], [-10.401, -1.509, 15.681], [-4.134, 3.486, 16.43], [-5.532, 1.764, 16.414], [-2.721, -0.308, 16.386], [-9.716, 2.113, 16.39], [-6.923, 0.047, 16.443], [-11.102, 0.383, 16.386], [-8.324, -1.701, 16.432], [-1.333, 1.421, 16.378], [-2.738, 2.44, 17.69], [-4.132, 0.719, 17.685], [-1.347, 4.17, 17.68], [-8.311, 1.09, 17.69], [-5.52, -0.985, 17.728], [-9.71, -0.649, 17.697], [-6.912, 2.804, 17.74], [-11.105, -2.377, 17.674], [-4.818, 2.639, 18.405], [-6.228, 0.904, 18.387], [-3.427, 4.346, 18.371], [-10.416, 1.242, 18.322], [-7.622, -0.812, 18.389], [-0.644, 2.273, 18.346], [-9.016, 2.984, 18.37], [-2.025, 0.545, 18.357], [-3.416, 1.569, 19.631], [-4.816, -0.141, 19.669], [-2.031, 3.29, 19.644], [-9.032, 0.229, 19.669], [-6.217, 3.677, 19.82], [-10.408, -1.501, 19.694], [-7.623, 1.966, 19.687], [-0.638, 5.026, 19.686]]}}, {"contact_face": "(0001)", "contact_strains_percent": [3.3, 3.3], "area_angstrom2": 61.6, "formula": "Be100Ga56N65", "electron_barrier_eV": 1.74, "hole_barrier_eV": 1.41, "interface_energy_J_per_m2": 0.43, "rough_electron_barrier_at_the_opposite_face_eV": 0.54, "depth_of_the_deepest_atom_whose_bonding_differs_from_the_bulks_angstrom": 5.5, "k_mesh": [4, 4, 1], "largest_force_eV_per_angstrom": 0.098, "relaxation_settled": true, "thickest_mixed_layer_angstrom": 1.0, "contact_atoms": 100, "contact_atoms_over_3.6_angstrom_from_the_semiconductors": 55, "structure_from_the_learned_potential": {"lattice_angstrom": [[-1.594, 8.284, 0.0], [-6.377, -5.523, 0.0], [1.218, 3.127, 37.337]], "species": ["Be", "Be", "Be", "Be", "Be", "Be", "Be", "Be", "Be", "Be", "Be", "Be", "Be", "N", "N", "Be", "Be", "Be", "Be", "Be", "Be", "Be", "N", "N", "N", "N", "N", "N", "N", "Ga", "Ga", "Ga", "Ga", "Ga", "Ga", "Ga", "N", "N", "N", "N", "N", "N", "N", "Ga", "Ga", "Ga", "Ga", "Ga", "Ga", "Ga", "N", "N", "N", "N", "N", "N", "N", "Ga", "Ga", "Ga", "Ga", "Ga", "Ga", "Ga", "N", "N", "N", "N", "N", "N", "N", "Ga", "Ga", "Ga", "Ga", "Ga", "Ga", "Ga", "N", "N", "N", "N", "N", "N", "N", "Ga", "Ga", "Ga", "Ga", "Ga", "Ga", "Ga", "N", "N", "N", "N", "N", "N", "N", "Ga", "Ga", "Ga", "Ga", "Ga", "Ga", "Ga", "N", "N", "N", "N", "N", "N", "N", "Ga", "Ga", "Ga", "Ga", "Ga", "Ga", "Ga", "Ga", "Ga", "Ga", "N", "Ga", "N", "N", "N", "N", "N", "Ga", "N", "Ga", "Ga", "Be", "Be", "Be", "Be", "Be", "Be", "N", "N", "N", "N", "N", "N", "N", "Be", "Be", "Be", "Be", "Be", "Be", "Be", "Be", "Be", "Be", "Be", "Be", "Be", "Be", "Be", "Be", "Be", "Be", "Be", "Be", "Be", "Be", "Be", "Be", "Be", "Be", "Be", "Be", "Be", "Be", "Be", "Be", "Be", "Be", "Be", "Be", "Be", "Be", "Be", "Be", "Be", "Be", "Be", "Be", "Be", "Be", "Be", "Be", "Be", "Be", "Be", "Be", "Be", "Be", "Be", "Be", "Be", "Be", "Be", "Be", "Be", "Be", "Be", "Be", "Be", "Be", "Be", "Be", "Be", "Be", "Be", "Be", "Be", "Be"], "cartesian_positions_angstrom": [[-3.629, -0.21, -14.347], [-2.232, 5.662, -14.265], [-5.148, -2.034, -14.226], [-4.684, 1.81, -14.192], [-1.077, 3.658, -14.181], [-6.063, -0.058, -14.15], [-6.489, -4.172, -14.109], [-2.881, -2.302, -14.12], [-5.8, 4.163, -14.071], [-7.105, 2.031, -14.077], [-1.427, -0.52, -14.06], [-2.377, 1.657, -14.027], [-3.471, 3.799, -14.015], [-5.903, 1.28, -13.079], [-6.264, -1.552, -12.914], [-2.946, -0.109, -12.354], [-3.176, 5.503, -12.329], [-0.14, 0.181, -12.285], [-5.101, 2.498, -12.27], [-1.186, 2.935, -12.262], [-5.066, -2.622, -12.254], [-6.225, -0.042, -12.106], [-3.176, -0.016, -10.776], [-3.178, 5.509, -10.746], [-4.813, 2.744, -10.727], [-1.569, 2.778, -10.716], [-0.001, 0.015, -10.703], [-4.781, -2.755, -10.694], [-6.377, 0.016, -10.545], [-3.178, 1.847, -10.13], [-4.787, 4.586, -10.104], [-1.586, -0.933, -10.066], [-4.756, -0.921, -10.008], [-1.597, 4.6, -10.01], [-6.372, -3.677, -10.007], [-6.392, 1.853, -9.99], [-3.184, 1.838, -8.162], [-4.777, 4.6, -8.146], [-1.591, -0.922, -8.127], [-6.375, -3.68, -8.086], [-4.764, -0.922, -8.084], [-1.604, 4.6, -8.083], [-6.381, 1.855, -8.068], [-4.768, 2.766, -7.468], [-6.374, -0.0, -7.451], [-3.177, 0.013, -7.46], [-1.606, 2.758, -7.455], [-3.199, 5.523, -7.457], [-4.767, -2.767, -7.452], [-0.006, 0.001, -7.437], [-4.778, -2.764, -5.51], [-6.375, -0.002, -5.508], [-3.184, 0.005, -5.516], [-4.776, 2.762, -5.52], [-0.003, -0.0, -5.501], [-1.597, 2.76, -5.512], [-3.192, 5.525, -5.514], [-6.377, -3.679, -4.866], [-1.595, 4.604, -4.869], [-4.779, -0.92, -4.869], [-6.372, 1.842, -4.87], [-1.596, -0.92, -4.863], [-3.187, 1.842, -4.864], [-4.78, 4.6, -4.865], [-6.377, -3.682, -2.917], [-1.594, 4.602, -2.917], [-4.783, -0.92, -2.917], [-6.377, 1.841, -2.917], [-1.594, -0.92, -2.917], [-3.188, 1.841, -2.917], [-4.783, 4.602, -2.917], [-4.783, -2.761, -2.277], [-6.377, 0.0, -2.277], [-3.188, 0.0, -2.277], [-4.783, 2.761, -2.277], [0.0, 0.0, -2.277], [-1.594, 2.761, -2.277], [-3.188, 5.522, -2.277], [-4.783, -2.761, -0.32], [-6.377, 0.0, -0.32], [-3.188, 0.0, -0.32], [-4.783, 2.761, -0.32], [0.0, 0.0, -0.32], [-1.594, 2.761, -0.32], [-3.188, 5.522, -0.32], [-6.377, -3.682, 0.32], [-1.594, 4.602, 0.32], [-4.783, -0.92, 0.32], [-6.377, 1.841, 0.32], [-1.594, -0.92, 0.32], [-3.188, 1.841, 0.32], [-4.783, 4.602, 0.32], [-6.377, -3.682, 2.277], [-1.594, 4.602, 2.277], [-4.783, -0.92, 2.277], [-6.377, 1.841, 2.277], [-1.594, -0.92, 2.277], [-3.188, 1.841, 2.277], [-4.783, 4.602, 2.277], [-4.783, -2.761, 2.917], [-6.377, 0.0, 2.917], [-3.188, 0.0, 2.917], [-4.783, 2.761, 2.917], [0.0, 0.0, 2.917], [-1.594, 2.761, 2.917], [-3.188, 5.522, 2.917], [-4.76, -2.771, 4.927], [-6.384, -0.036, 4.854], [-3.181, -0.015, 4.844], [-4.816, 2.854, 4.948], [0.003, -0.072, 4.82], [-1.587, 2.729, 4.925], [-3.207, 5.576, 5.055], [-6.32, -3.792, 5.585], [-1.622, 4.586, 5.222], [-4.771, -0.926, 5.166], [-6.38, 1.824, 5.668], [-1.573, -0.802, 5.67], [-3.269, 1.846, 5.598], [-4.801, 4.672, 5.754], [-1.738, 3.615, 8.418], [-7.912, 3.659, 7.834], [-3.3, 0.972, 7.805], [-4.871, 5.303, 7.952], [-6.38, 1.004, 8.013], [-6.515, -2.866, 8.731], [-1.627, -0.255, 7.627], [-1.576, 5.451, 8.637], [-3.294, 2.672, 8.83], [-4.757, -0.062, 8.638], [-4.847, -1.963, 8.563], [-6.588, 2.704, 8.939], [-3.269, 6.41, 8.665], [-4.933, 3.667, 9.073], [-0.466, 2.543, 10.34], [-1.298, 5.171, 10.302], [-2.898, 2.483, 10.415], [-4.312, -0.163, 10.254], [-7.179, 2.481, 10.427], [-1.87, 0.138, 10.929], [-3.421, 6.81, 10.685], [-1.646, 3.576, 10.872], [-3.254, 0.95, 10.955], [-4.688, -1.786, 10.922], [-6.408, -4.428, 11.078], [-4.948, 4.228, 11.007], [-7.153, 0.968, 11.15], [-4.701, 5.896, 11.065], [-6.479, 4.782, 11.2], [-2.249, 6.595, 11.796], [-6.278, 0.898, 12.431], [-4.598, 3.541, 12.377], [-3.812, 1.064, 12.427], [-5.068, -1.208, 12.39], [-1.554, 3.55, 12.435], [-0.262, 1.166, 12.623], [-5.112, 0.362, 14.089], [-6.147, 2.584, 14.167], [-3.81, 2.394, 14.177], [-6.52, -1.502, 14.186], [-1.462, 2.116, 14.237], [-3.427, 6.367, 14.206], [-5.482, -3.593, 14.292], [-2.086, 8.247, 14.315], [-7.547, 0.629, 14.256], [-2.79, 0.187, 14.259], [-2.49, 4.275, 14.256], [-4.118, -1.729, 14.312], [-4.794, 4.492, 14.328], [-6.252, 1.2, 16.019], [-7.224, 3.316, 16.061], [-2.2, 6.934, 16.047], [-3.541, 5.025, 16.036], [-4.914, 3.09, 16.029], [-6.619, -2.831, 16.049], [-1.6, 0.784, 16.052], [-2.936, -1.126, 16.034], [-5.891, 5.23, 16.064], [-1.213, 4.815, 16.035], [-2.577, 2.897, 16.022], [-3.934, 0.986, 16.015], [-5.272, -0.919, 16.024], [-7.476, 0.635, 17.832], [-2.084, 8.277, 17.832], [-3.435, 6.37, 17.824], [-4.776, 4.447, 17.819], [-6.127, 2.537, 17.825], [-1.468, 2.12, 17.827], [-2.824, 0.21, 17.828], [-4.169, -1.703, 17.835], [-5.516, -3.621, 17.839], [-2.44, 4.246, 17.819], [-3.796, 2.331, 17.809], [-5.149, 0.419, 17.801], [-6.494, -1.49, 17.828], [-6.254, 1.193, 19.605], [-7.24, 3.308, 19.613], [-2.215, 6.92, 19.61], [-3.544, 5.027, 19.588], [-4.904, 3.111, 19.594], [-6.604, -2.844, 19.615], [-1.598, 0.762, 19.599], [-2.946, -1.145, 19.616], [-5.88, 5.233, 19.601], [-1.207, 4.809, 19.615], [-2.562, 2.902, 19.591], [-3.928, 0.991, 19.596], [-5.264, -0.928, 19.616], [-7.5, 0.649, 21.42], [-2.15, 8.24, 21.366], [-3.472, 6.375, 21.427], [-4.768, 4.466, 21.299], [-6.118, 2.553, 21.401], [-1.4, 2.067, 21.357], [-2.836, 0.224, 21.382], [-4.161, -1.734, 21.427], [-5.482, -3.625, 21.406], [-2.426, 4.286, 21.361], [-3.781, 2.372, 21.375], [-5.156, 0.404, 21.389], [-6.515, -1.527, 21.429]]}, "structure_relaxed_in_r2scan": {"lattice_angstrom": [[-1.594, 8.284, 0.0], [-6.377, -5.523, 0.0], [1.158, 3.197, 37.356]], "species": ["Be", "Be", "Be", "Be", "Be", "Be", "Be", "Be", "Be", "Be", "Be", "Be", "Be", "N", "N", "Be", "Be", "Be", "Be", "Be", "Be", "Be", "N", "N", "N", "N", "N", "N", "N", "Ga", "Ga", "Ga", "Ga", "Ga", "Ga", "Ga", "N", "N", "N", "N", "N", "N", "N", "Ga", "Ga", "Ga", "Ga", "Ga", "Ga", "Ga", "N", "N", "N", "N", "N", "N", "N", "Ga", "Ga", "Ga", "Ga", "Ga", "Ga", "Ga", "N", "N", "N", "N", "N", "N", "N", "Ga", "Ga", "Ga", "Ga", "Ga", "Ga", "Ga", "N", "N", "N", "N", "N", "N", "N", "Ga", "Ga", "Ga", "Ga", "Ga", "Ga", "Ga", "N", "N", "N", "N", "N", "N", "N", "Ga", "Ga", "Ga", "Ga", "Ga", "Ga", "Ga", "N", "N", "N", "N", "N", "N", "N", "Ga", "Ga", "Ga", "Ga", "Ga", "Ga", "Ga", "Ga", "Ga", "Ga", "N", "Ga", "N", "N", "N", "N", "N", "Ga", "N", "Ga", "Ga", "Be", "Be", "Be", "Be", "Be", "Be", "N", "N", "N", "N", "N", "N", "N", "Be", "Be", "Be", "Be", "Be", "Be", "Be", "Be", "Be", "Be", "Be", "Be", "Be", "Be", "Be", "Be", "Be", "Be", "Be", "Be", "Be", "Be", "Be", "Be", "Be", "Be", "Be", "Be", "Be", "Be", "Be", "Be", "Be", "Be", "Be", "Be", "Be", "Be", "Be", "Be", "Be", "Be", "Be", "Be", "Be", "Be", "Be", "Be", "Be", "Be", "Be", "Be", "Be", "Be", "Be", "Be", "Be", "Be", "Be", "Be", "Be", "Be", "Be", "Be", "Be", "Be", "Be", "Be", "Be", "Be", "Be", "Be", "Be", "Be"], "cartesian_positions_angstrom": [[-3.531, -0.254, -14.338], [-2.178, 5.625, -14.245], [-5.062, -2.037, -14.173], [-4.577, 1.682, -14.116], [-1.065, 3.687, -14.128], [-6.015, -0.102, -14.088], [-6.431, -4.179, -14.04], [-2.82, -2.318, -14.125], [-5.763, 4.185, -14.023], [-7.074, 1.99, -14.015], [-1.356, -0.584, -14.024], [-2.297, 1.612, -13.997], [-3.424, 3.79, -13.97], [-5.855, 1.251, -13.073], [-6.223, -1.557, -12.914], [-2.945, -0.057, -12.359], [-3.168, 5.549, -12.336], [-0.159, 0.27, -12.251], [-5.159, 2.551, -12.304], [-1.134, 2.846, -12.268], [-5.126, -2.733, -12.254], [-6.228, -0.052, -12.097], [-3.182, -0.011, -10.78], [-3.187, 5.521, -10.746], [-4.831, 2.748, -10.735], [-1.568, 2.777, -10.711], [-0.018, 0.023, -10.68], [-4.797, -2.76, -10.68], [-6.387, 0.012, -10.536], [-3.192, 1.854, -10.143], [-4.796, 4.588, -10.109], [-1.598, -0.929, -10.056], [-4.763, -0.929, -10.022], [-1.61, 4.594, -10.023], [-6.381, -3.673, -9.982], [-6.403, 1.854, -10.0], [-3.195, 1.843, -8.16], [-4.785, 4.602, -8.138], [-1.602, -0.918, -8.111], [-6.384, -3.675, -8.06], [-4.772, -0.919, -8.086], [-1.614, 4.603, -8.083], [-6.391, 1.856, -8.067], [-4.778, 2.767, -7.472], [-6.383, 0.0, -7.46], [-3.188, 0.017, -7.462], [-1.618, 2.763, -7.454], [-3.207, 5.524, -7.457], [-4.771, -2.762, -7.451], [-0.013, 0.001, -7.434], [-4.782, -2.762, -5.507], [-6.379, -0.001, -5.51], [-3.189, 0.007, -5.515], [-4.781, 2.764, -5.519], [-0.007, 0.0, -5.496], [-1.602, 2.762, -5.509], [-3.196, 5.527, -5.511], [-6.381, -3.678, -4.864], [-1.599, 4.605, -4.867], [-4.783, -0.918, -4.867], [-6.376, 1.841, -4.868], [-1.601, -0.919, -4.861], [-3.193, 1.844, -4.861], [-4.784, 4.601, -4.862], [-6.377, -3.682, -2.917], [-1.594, 4.602, -2.917], [-4.783, -0.92, -2.917], [-6.377, 1.841, -2.917], [-1.594, -0.92, -2.917], [-3.188, 1.841, -2.917], [-4.783, 4.602, -2.917], [-4.783, -2.761, -2.277], [-6.377, 0.0, -2.277], [-3.188, 0.0, -2.277], [-4.783, 2.761, -2.277], [0.0, 0.0, -2.277], [-1.594, 2.761, -2.277], [-3.188, 5.522, -2.277], [-4.783, -2.761, -0.32], [-6.377, 0.0, -0.32], [-3.188, 0.0, -0.32], [-4.783, 2.761, -0.32], [0.0, 0.0, -0.32], [-1.594, 2.761, -0.32], [-3.188, 5.522, -0.32], [-6.377, -3.682, 0.32], [-1.594, 4.602, 0.32], [-4.783, -0.92, 0.32], [-6.377, 1.841, 0.32], [-1.594, -0.92, 0.32], [-3.188, 1.841, 0.32], [-4.783, 4.602, 0.32], [-6.377, -3.682, 2.277], [-1.594, 4.602, 2.277], [-4.783, -0.92, 2.277], [-6.377, 1.841, 2.277], [-1.594, -0.92, 2.277], [-3.188, 1.841, 2.277], [-4.783, 4.602, 2.277], [-4.783, -2.761, 2.917], [-6.377, 0.0, 2.917], [-3.188, 0.0, 2.917], [-4.783, 2.761, 2.917], [0.0, 0.0, 2.917], [-1.594, 2.761, 2.917], [-3.188, 5.522, 2.917], [-4.763, -2.776, 4.905], [-6.411, -0.065, 4.837], [-3.184, -0.035, 4.85], [-4.812, 2.826, 4.932], [0.024, -0.087, 4.82], [-1.578, 2.659, 4.804], [-3.176, 5.563, 4.97], [-6.355, -3.781, 5.518], [-1.612, 4.471, 5.59], [-4.796, -0.922, 5.168], [-6.382, 1.767, 5.648], [-1.561, -0.838, 5.64], [-3.216, 1.852, 5.524], [-4.756, 4.685, 5.652], [-1.701, 3.819, 7.923], [-7.911, 3.758, 7.833], [-3.25, 1.057, 7.822], [-4.828, 5.394, 7.925], [-6.411, 1.059, 8.028], [-6.514, -2.737, 8.673], [-1.604, -0.185, 7.607], [-1.546, 5.547, 8.758], [-3.196, 2.8, 8.762], [-4.719, 0.004, 8.612], [-4.833, -1.896, 8.434], [-6.553, 2.804, 8.913], [-3.22, 6.472, 8.649], [-4.868, 3.734, 8.995], [-0.531, 2.648, 10.25], [-1.252, 5.179, 10.302], [-2.848, 2.608, 10.336], [-4.295, -0.096, 10.226], [-7.161, 2.562, 10.386], [-1.864, 0.275, 10.869], [-3.449, 6.943, 10.663], [-1.635, 3.646, 10.954], [-3.271, 1.076, 10.944], [-4.691, -1.678, 10.973], [-6.438, -4.347, 11.042], [-4.966, 4.333, 10.977], [-7.127, 1.056, 11.174], [-4.718, 6.008, 10.995], [-6.508, 4.887, 11.082], [-2.246, 6.704, 11.663], [-6.315, 0.969, 12.452], [-4.572, 3.788, 12.362], [-3.713, 1.124, 12.42], [-5.03, -1.183, 12.416], [-1.597, 3.593, 12.48], [-0.253, 1.198, 12.59], [-5.097, 0.407, 14.1], [-6.153, 2.63, 14.214], [-3.796, 2.442, 14.209], [-6.539, -1.474, 14.244], [-1.464, 2.136, 14.273], [-3.442, 6.393, 14.25], [-5.504, -3.551, 14.31], [-2.1, 8.276, 14.32], [-7.563, 0.648, 14.308], [-2.781, 0.221, 14.295], [-2.49, 4.319, 14.316], [-4.128, -1.696, 14.359], [-4.789, 4.544, 14.377], [-6.265, 1.24, 16.054], [-7.236, 3.356, 16.098], [-2.203, 6.971, 16.096], [-3.531, 5.071, 16.099], [-4.908, 3.129, 16.076], [-6.624, -2.799, 16.092], [-1.602, 0.817, 16.087], [-2.939, -1.098, 16.09], [-5.9, 5.273, 16.114], [-1.209, 4.851, 16.096], [-2.57, 2.942, 16.069], [-3.922, 1.022, 16.054], [-5.271, -0.891, 16.078], [-7.487, 0.668, 17.874], [-2.093, 8.309, 17.869], [-3.441, 6.405, 17.876], [-4.784, 4.489, 17.863], [-6.147, 2.577, 17.873], [-1.474, 2.148, 17.863], [-2.828, 0.241, 17.866], [-4.17, -1.67, 17.89], [-5.52, -3.587, 17.875], [-2.45, 4.278, 17.862], [-3.792, 2.361, 17.857], [-5.157, 0.458, 17.834], [-6.504, -1.466, 17.874], [-6.268, 1.235, 19.648], [-7.24, 3.347, 19.653], [-2.208, 6.953, 19.656], [-3.536, 5.059, 19.636], [-4.903, 3.144, 19.637], [-6.605, -2.81, 19.654], [-1.596, 0.798, 19.638], [-2.938, -1.11, 19.666], [-5.889, 5.274, 19.643], [-1.208, 4.842, 19.657], [-2.548, 2.934, 19.629], [-3.914, 1.021, 19.64], [-5.271, -0.896, 19.667], [-7.498, 0.672, 21.479], [-2.156, 8.268, 21.411], [-3.481, 6.399, 21.502], [-4.78, 4.52, 21.344], [-6.138, 2.587, 21.447], [-1.392, 2.098, 21.392], [-2.841, 0.274, 21.43], [-4.167, -1.705, 21.497], [-5.482, -3.612, 21.449], [-2.425, 4.319, 21.401], [-3.77, 2.428, 21.424], [-5.155, 0.444, 21.432], [-6.515, -1.512, 21.485]]}}], "notes_on_the_results": {"notes": ["in cell 1 one or more of the contact's atoms have at least four N neighbours, as in their nitride, which the mixed layer's thickness can miss; the barrier is that of this reacted interface", "in cells 1 and 2 the two interfaces together hold much more N than the semiconductor's formula gives, as the search could add and remove atoms; a real contact with less N to draw on could have another barrier", "in 1 of its 2 cells the two crystals have mixed, so the interface isn't abrupt: the barrier there is that of the mixed layer found, and not of the contact's own crystal and face, and the interface energy includes the heat of that reaction, as far as this thin cell and short search let it go", "the search could add or remove atoms at the chemical potentials given, as if from a reservoir, and the interface energy includes what that gained; had the two crystals been their only source, with pure elements left over, the same cells would give 1.11 J/m², or less if those elements reacted in turn"]}, "run_times": ["structure search with the learned potential PET-MAD, 5 runs (124 to 224 atoms): 963 to 1,601 s each on 16 vCPUs (AMD EPYC).", "r²SCAN relaxation in our DFT code, 2 runs (221 to 224 atoms): 388 to 1,018 s each on 16 vCPUs (AMD EPYC, Intel Xeon).", "r²SCAN single point in our DFT code (224 atoms): 2,020 s on 16 vCPUs (Intel Xeon).", "r²SCAN single point in our DFT code (221 atoms): 220 s on 16 vCPUs (AMD EPYC)."]}